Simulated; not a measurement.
{"formula": "Sc2Pd4GeSi", "space_group": "Amm2", "property": "electric field gradients and quadrupole couplings", "method": {"name": "r²SCAN", "program": "our DFT code", "known_error": "In our tests on 74 crystals, 83 quadrupole couplings of various elements lay typically 10% from the measured ones, and within 25% four times in five, though small ones can be far off."}, "notes": ["The gradients are for atoms at rest. Vzz is the tensor's principal value of largest size. A coupling is the size of eQVzz/h, for the isotope's tabulated quadrupole moment Q (Stone, IAEA, INDC(NDS)-0833, 2021). A site's number counts its element's sites in the structure's order."], "caution": "Some of these results are doubtful; see the notes after them.", "structure": {"cell": {"a": 7.128, "b": 3.652, "c": 9.977}, "sites": [["Sc", "2a", 0, 0, 0], ["Sc", "2b", 0.5, 0, 0.0906], ["Pd", "4c", 0.2032, 0, 0.6809], ["Pd", "4c", 0.3073, 0, 0.405], ["Ge", "2a", 0, 0, 0.2818], ["Si", "2b", 0.5, 0, 0.8088]], "relaxed_in": "r²SCAN", "starting_structure": "a calculated one from the Open Quantum Materials Database"}, "values": {"sites": {"Sc1": {"Vzz_1e21_V_per_m2": -1.35, "asymmetry": 0.89, "Vzz_axis": "along b", "isotope": "45Sc", "quadrupole_coupling_size_MHz": 7.18, "highest_NQR_line_MHz": 1.41}, "Sc2": {"Vzz_1e21_V_per_m2": -1.43, "asymmetry": 0.74, "Vzz_axis": "along b", "isotope": "45Sc", "quadrupole_coupling_size_MHz": 7.62, "highest_NQR_line_MHz": 1.54}, "Pd1": {"Vzz_1e21_V_per_m2": 5.43, "asymmetry": 0.45, "isotope": "105Pd", "quadrupole_coupling_size_MHz": 86.7, "highest_NQR_line_MHz": 25.1}, "Pd2": {"Vzz_1e21_V_per_m2": 6.44, "asymmetry": 0.54, "isotope": "105Pd", "quadrupole_coupling_size_MHz": 103, "highest_NQR_line_MHz": 29.3}, "Ge": {"Vzz_1e21_V_per_m2": 4.03, "asymmetry": 0.43, "isotope": "73Ge", "quadrupole_coupling_size_MHz": 19.1, "highest_NQR_line_MHz": 3.14}, "Si": {"Vzz_1e21_V_per_m2": -1.12, "asymmetry": 0.84}}}, "ground_state": {"method": "r²SCAN", "program": "our DFT code", "energy_above_hull_meV_per_atom": 39, "magnetic_order": "none"}, "notes_on_the_results": {"notes": ["The gradient at Pd1 and Pd2 is what is left of large parts that cancel. In our repeats of gradients over 0.3 × 10²¹ V/m² that passed our other checks, our DFT code's and VASP's sizes differed by over a quarter at 3 of 36 sites of Pd and 12 of 55 of Pt.", "At Pd1, Pd2, Ge and Si, a coarser mesh of k-points may change the gradient by up to a quarter, or by 0.04 × 10²¹ V/m² where it is small.", "Where the asymmetry is near 1, Vzz's sign and axis say little."]}, "run_times": {"this_property": ["Our DFT code, r²SCAN single point with electric field gradients, 2 runs (8 atoms): 28 s (1,470 k-points) and 44 s (3,240 k-points) on 16 vCPUs (AMD EPYC)."]}}